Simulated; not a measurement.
{"material": "amorphous SiO₂/largely crystalline HfO₂ with an oxide layer of 75% Lu and 25% W", "family": "dipole layers between amorphous silica and largely crystalline hafnia", "design": {"dopant": "W", "codopant": "Lu", "share": 75}, "added_cations_1e14_per_cm2": {"Lu": 5.44, "W": 1.81}, "method": "Learned potentials made this structure. NEP89 quenched the two films, and PET-MAD relaxed them, and then, with every mass set to 25 u, melted the middle of the stack at 5000 K, held it at 3200 K for 4.5 ps, cooled it to 1400 K in 9 ps and then to 100 K, and relaxed it. r²SCAN at 500 eV (PAW, Γ point, dipole correction) then relaxed it for up to 12 steps, towards 0.12 eV/Å. Atoms tagged 0 stayed where the potentials put them, and those tagged 2 moved as one body. The undoped stacks' and crystalline oxides' values were calculated beforehand in the DFT code, with the same PAW files. A threshold shift is the vacuum step of a blank, which is the same stack with a layer of HfO₂, less this stack's.", "check_against_measurements": "This method missed its check: for six elements, differences between mean shifts were 0.32 V off, where 0.25 was allowed and predicting no change gives 0.44. That supports a large change's direction, and not its size. The other quantities are unchecked. No measured shift was compared for Lu. No measured shift was compared for W.", "limits": "There is no silicon channel, gate metal or fixed charge, and the layer was put at the interface by hand. The potentials have no explicit long-range electrostatics. PET-MAD's energies favour large dipoles more than r²SCAN's do, so it probably exaggerates differences between layers. The slab's free faces can set its gap. The melt's height is fixed by an assumed volume for each oxide, which the added thickness mostly repeats.", "note": "This is one small glass. Its step scatters from glass to glass by 0.6 to 1.2 V, depending on the layer, so only the mean of many is a prediction. A state's shares are as the DFT code divides it among the atoms, and another division would give other shares.", "zero_of_the_shifts": "The blank only adds HfO₂ to HfO₂, which should shift nothing, yet its vacuum step lies 0.26 ± 0.05 V from that of the stack with no layer, for an unknown cause. So the zero of these shifts is unsure by about that much, and those from the blank were mostly more negative than the measured ones. This layer's mean shift is negative from the blank and positive from the stack with no layer, so the calculation doesn't show which way it moves a threshold.", "threshold_shift_of_all_cells_V": {"mean": -0.104, "standard_error": 0.07, "cells": 127, "mean_from_the_stack_with_no_layer": 0.164}, "r2SCAN": {"vacuum_step_hafnia_less_silica_eV": -0.562, "slab_gap_eV": 3.028, "highest_filled_state_shares": {"O": 0.96, "Si": 0.0, "Hf": 0.04, "Lu": 0.0, "W": 0.0}, "lowest_empty_state_shares": {"O": 0.38, "Si": 0.0, "Hf": 0.07, "Lu": 0.02, "W": 0.53}, "threshold_shift_V": -0.322, "largest_force_left_eV_per_angstrom": 0.43, "dopants": {"Lu": {"effective_coordination_number": 5.15, "oxygen_bond_angstrom": 2.182, "share_of_its_oxygens_on_Si": 0.29, "share_of_its_oxygens_on_Hf": 0.71}, "W": {"effective_coordination_number": 4.75, "oxygen_bond_angstrom": 1.866, "share_of_its_oxygens_on_Si": 0.0, "share_of_its_oxygens_on_Hf": 0.9}}, "Si_O_Si_bridges": 45, "oxygens_on_one_Si": 6, "O_O_bonds": 0}, "structure_from_the_learned_potentials": {"cell_angstrom": [10.5, 10.5, 29.0], "elements": "O Si O O O O Si O O O Si O O Si O O Si Si Si O O Si O O O Si Si O Si O O O Si O O Si Si O O Si O Si O Si O O O O Si Si O O Si O O Si O O Si O O O O O O O Si O O O Si O O O Hf O O O O O Hf O O Hf O O Hf O O O Hf O O O Hf O O O Hf O Hf O O O O O O O O O O O Hf O O Hf Hf Hf O O Hf O O Hf Hf Hf Hf Hf Hf Hf O O O Hf Hf Hf O O O O O O Hf O Lu O Lu W Lu O O O Lu O O O O O W Lu O O O O O O Lu", "tags": "01001000101100110111010010110011010010011000100000010010000101110110111111221222111211221221211221211122211212222211212222212122211111112111121211111111111111111111111", "positions_angstrom": [[7.891, 5.193, 6.213], [9.357, 1.777, 10.242], [6.822, 0.282, 7.942], [1.609, 0.13, 7.893], [1.576, 2.139, 10.155], [0.536, 1.276, 5.771], [8.693, 3.921, 6.877], [8.406, 7.182, 7.914], [2.579, 10.496, 10.305], [0.491, 7.145, 7.806], [8.797, 4.667, 10.004], [7.819, 1.759, 9.751], [2.058, 3.404, 5.263], [9.74, 7.282, 8.853], [9.631, 6.083, 9.982], [7.091, 8.956, 9.85], [4.563, 2.6, 8.151], [1.086, 7.426, 12.731], [3.028, 5.45, 11.481], [7.306, 4.907, 10.649], [5.439, 8.671, 7.646], [9.903, 9.345, 11.136], [3.94, 5.146, 5.124], [1.858, 6.798, 5.533], [2.892, 5.467, 9.854], [4.308, 0.776, 5.823], [5.976, 5.855, 10.861], [3.745, 9.174, 12.181], [6.03, 9.64, 8.796], [7.02, 7.79, 5.74], [5.354, 6.219, 9.399], [3.327, 1.564, 12.235], [7.302, 1.797, 8.209], [9.982, 8.695, 9.642], [4.41, 7.724, 5.378], [0.564, 7.515, 6.21], [7.081, 8.669, 11.47], [9.622, 7.086, 5.582], [4.414, 2.258, 5.074], [2.997, 1.542, 10.668], [9.719, 0.496, 11.216], [1.221, 1.483, 8.695], [6.127, 2.892, 8.249], [3.434, 6.524, 5.86], [6.5, 6.124, 15.776], [3.928, 3.719, 7.197], [5.436, 10.142, 5.465], [4.317, 1.161, 7.414], [8.194, 6.815, 6.334], [3.628, 3.622, 5.608], [8.135, 2.38, 6.925], [2.421, 6.852, 12.006], [0.884, 2.815, 6.192], [3.536, 6.479, 7.47], [10.104, 1.428, 8.854], [1.424, 10.497, 6.271], [8.848, 4.271, 8.437], [2.868, 0.084, 5.535], [5.616, 8.594, 6.029], [9.492, 3.36, 10.815], [0.703, 9.109, 5.952], [6.455, 7.175, 11.659], [2.238, 4.346, 12.345], [4.931, 10.102, 9.865], [10.112, 3.799, 6.104], [4.03, 2.36, 9.68], [3.79, 6.57, 9.044], [1.507, 2.741, 7.708], [4.688, 5.24, 11.728], [8.664, 8.653, 11.896], [3.675, 9.329, 10.595], [3.418, 8.014, 9.679], [0.284, 8.342, 16.634], [4.797, 4.061, 14.862], [10.189, 0.609, 22.397], [8.441, 9.993, 22.11], [9.142, 3.862, 15.559], [6.689, 9.671, 23.921], [8.44, 7.269, 21.918], [8.436, 2.019, 21.91], [1.934, 7.264, 16.155], [0.824, 3.244, 17.831], [1.303, 5.993, 18.093], [4.938, 8.523, 23.499], [7.837, 8.879, 18.577], [8.568, 8.75, 15.456], [1.438, 8.525, 23.502], [1.437, 4.746, 22.112], [6.821, 0.503, 20.262], [4.938, 9.994, 22.107], [8.438, 3.27, 23.496], [2.612, 8.081, 18.103], [8.439, 4.744, 22.11], [0.952, 0.178, 15.214], [8.662, 7.246, 19.764], [3.189, 1.978, 23.866], [3.193, 7.229, 23.875], [3.359, 1.281, 15.107], [6.688, 5.858, 22.401], [3.04, 0.613, 20.326], [2.727, 4.54, 18.448], [4.854, 0.379, 17.917], [4.936, 4.746, 22.111], [6.685, 7.23, 23.869], [6.687, 1.978, 23.864], [3.089, 6.109, 20.164], [5.554, 7.396, 17.791], [4.934, 7.27, 21.915], [4.656, 8.804, 19.595], [4.936, 2.019, 21.91], [10.185, 1.977, 23.869], [1.438, 9.995, 22.109], [3.188, 0.609, 22.395], [1.435, 7.272, 21.92], [6.029, 9.186, 16.036], [8.566, 0.258, 19.226], [8.44, 8.522, 23.501], [1.741, 2.011, 16.332], [3.187, 9.671, 23.922], [1.435, 2.022, 21.912], [4.937, 3.27, 23.496], [10.19, 9.669, 23.925], [10.186, 7.227, 23.878], [1.32, 7.354, 19.689], [10.188, 5.86, 22.404], [1.489, 1.729, 19.611], [1.436, 3.272, 23.498], [6.69, 0.607, 22.394], [3.187, 5.86, 22.403], [7.334, 7.802, 16.864], [10.232, 6.037, 20.198], [9.922, 0.116, 17.582], [4.71, 5.093, 18.302], [7.94, 2.384, 16.129], [4.973, 6.779, 19.665], [4.904, 0.188, 19.886], [6.687, 4.418, 23.924], [10.233, 8.562, 19.688], [6.296, 3.568, 16.866], [6.793, 6.297, 20.232], [1.377, 3.037, 14.607], [10.187, 4.418, 23.926], [4.344, 8.976, 17.341], [3.186, 4.418, 23.926], [4.88, 1.889, 16.438], [1.581, 7.991, 14.188], [10.078, 4.983, 17.212], [10.039, 9.872, 16.018], [7.094, 10.132, 14.431], [6.44, 1.557, 15.07], [0.693, 5.708, 15.582], [8.868, 0.758, 15.221], [3.267, 3.077, 13.642], [10.456, 6.318, 12.851], [2.023, 0.853, 17.911], [8.008, 1.671, 17.96], [3.292, 8.862, 15.688], [8.558, 6.418, 17.854], [5.189, 5.055, 16.317], [2.762, 9.896, 13.851], [0.705, 8.886, 12.015], [2.622, 3.321, 19.878], [6.47, 9.697, 12.533], [3.312, 3.273, 16.938], [3.602, 6.02, 16.185], [10.19, 0.913, 20.189], [0.093, 4.565, 13.925]]}, "structure_after_r2SCAN": {"cell_angstrom": [10.5, 10.5, 29.0], "elements": "O Si O O O O Si O O O Si O O Si O O Si Si Si O O Si O O O Si Si O Si O O O Si O O Si Si O O Si O Si O Si O O O O Si Si O O Si O O Si O O Si O O O O O O O Si O O O Si O O O Hf O O O O O Hf O O Hf O O Hf O O O Hf O O O Hf O O O Hf O Hf O O O O O O O O O O O Hf O O Hf Hf Hf O O Hf O O Hf Hf Hf Hf Hf Hf Hf O O O Hf Hf Hf O O O O O O Hf O Lu O Lu W Lu O O O Lu O O O O O W Lu O O O O O O Lu", "tags": "01001000101100110111010010110011010010011000100000010010000101110110111111221222111211221221211221211122211212222211212222212122211111112111121211111111111111111111111", "positions_angstrom": [[7.891, 5.193, 6.213], [9.366, 1.783, 10.24], [6.822, 0.282, 7.942], [1.609, 0.13, 7.893], [1.6, 2.12, 10.169], [0.536, 1.276, 5.771], [8.693, 3.921, 6.877], [8.406, 7.182, 7.914], [2.529, 10.488, 10.385], [0.491, 7.145, 7.806], [8.842, 4.669, 9.994], [7.827, 1.756, 9.752], [2.058, 3.404, 5.263], [9.74, 7.282, 8.853], [9.676, 6.085, 9.983], [6.961, 9.032, 10.002], [4.563, 2.6, 8.151], [1.373, 7.565, 12.817], [3.188, 5.436, 11.432], [7.334, 4.935, 10.573], [5.439, 8.671, 7.646], [9.936, 9.344, 11.133], [3.94, 5.146, 5.124], [1.858, 6.798, 5.533], [2.986, 5.5, 9.832], [4.308, 0.776, 5.823], [6.074, 5.925, 10.867], [4.121, 8.917, 11.807], [6.03, 9.64, 8.796], [7.02, 7.79, 5.74], [5.364, 6.44, 9.489], [3.71, 1.505, 12.117], [7.302, 1.797, 8.209], [9.865, 8.703, 9.645], [4.41, 7.724, 5.378], [0.564, 7.515, 6.21], [6.985, 8.733, 11.617], [9.622, 7.086, 5.582], [4.414, 2.258, 5.074], [3.045, 1.534, 10.66], [9.738, 0.503, 11.226], [1.221, 1.483, 8.695], [6.127, 2.892, 8.249], [3.434, 6.524, 5.86], [7.848, 5.996, 15.272], [3.928, 3.719, 7.197], [5.436, 10.142, 5.465], [4.317, 1.161, 7.414], [8.194, 6.815, 6.334], [3.628, 3.622, 5.608], [8.135, 2.38, 6.925], [2.632, 6.795, 12.078], [0.884, 2.815, 6.192], [3.536, 6.479, 7.47], [10.107, 1.417, 8.855], [1.424, 10.497, 6.271], [8.848, 4.271, 8.437], [2.868, 0.084, 5.535], [5.616, 8.594, 6.029], [9.515, 3.359, 10.783], [0.703, 9.109, 5.952], [6.598, 7.158, 11.766], [2.564, 4.184, 12.186], [4.811, 10.22, 9.628], [10.112, 3.799, 6.104], [4.016, 2.403, 9.657], [3.8, 6.646, 9.016], [1.507, 2.741, 7.708], [4.844, 5.179, 11.707], [8.629, 8.841, 12.002], [3.655, 9.334, 10.366], [3.235, 8.091, 9.437], [1.605, 8.285, 16.552], [6.024, 4.02, 14.386], [11.646, 0.463, 21.936], [9.898, 9.846, 21.65], [10.46, 3.699, 15.456], [8.146, 9.524, 23.461], [9.897, 7.123, 21.457], [9.893, 1.873, 21.45], [3.189, 7.191, 15.909], [2.237, 3.115, 17.646], [2.751, 5.908, 17.698], [6.395, 8.377, 23.038], [9.264, 8.695, 18.121], [9.944, 8.602, 15.032], [2.894, 8.379, 23.042], [2.894, 4.6, 21.652], [8.297, 0.309, 19.813], [6.395, 9.847, 21.647], [9.894, 3.124, 23.036], [4.033, 7.991, 17.748], [9.896, 4.598, 21.65], [2.354, 0.238, 14.87], [10.057, 7.124, 19.324], [4.646, 1.832, 23.406], [4.65, 7.083, 23.414], [4.65, 1.393, 14.652], [8.145, 5.712, 21.941], [4.515, 0.451, 19.886], [4.172, 4.426, 18.137], [6.239, 0.259, 17.416], [6.393, 4.599, 21.651], [8.142, 7.084, 23.409], [8.144, 1.832, 23.404], [4.522, 6.004, 19.739], [6.959, 7.247, 17.321], [6.391, 7.124, 21.454], [6.161, 8.699, 19.098], [6.393, 1.873, 21.45], [11.642, 1.83, 23.409], [2.894, 9.848, 21.649], [4.645, 0.463, 21.935], [2.892, 7.126, 21.46], [7.41, 9.018, 15.62], [10.062, 0.045, 18.769], [9.896, 8.376, 23.04], [3.052, 1.938, 16.032], [4.644, 9.525, 23.462], [2.892, 1.875, 21.452], [6.394, 3.124, 23.036], [11.647, 9.523, 23.465], [11.642, 7.081, 23.418], [2.726, 7.292, 19.287], [11.644, 5.714, 21.944], [2.958, 1.618, 19.227], [2.893, 3.126, 23.038], [8.147, 0.461, 21.934], [4.644, 5.714, 21.943], [8.755, 7.601, 16.402], [11.661, 5.911, 19.708], [11.301, 0.058, 17.045], [6.117, 5.0, 17.864], [9.277, 2.159, 15.781], [6.413, 6.667, 19.21], [6.378, 0.088, 19.389], [8.144, 4.272, 23.464], [11.612, 8.472, 19.343], [7.608, 3.47, 16.376], [8.222, 6.161, 19.791], [2.588, 3.189, 14.539], [11.644, 4.271, 23.466], [5.749, 8.836, 16.878], [4.643, 4.272, 23.466], [6.198, 1.834, 15.988], [2.116, 8.353, 14.067], [11.471, 4.836, 17.048], [11.489, 9.676, 15.516], [8.349, 9.978, 14.036], [7.758, 1.408, 14.65], [1.903, 5.741, 15.318], [10.197, 0.576, 14.793], [4.242, 3.18, 13.308], [10.807, 6.424, 13.107], [3.466, 0.733, 17.529], [9.321, 1.466, 17.578], [4.539, 8.706, 15.269], [9.908, 6.242, 17.458], [6.504, 4.968, 15.849], [4.142, 9.982, 13.566], [0.733, 8.813, 11.926], [4.203, 3.151, 19.51], [6.449, 9.706, 12.787], [4.669, 3.209, 16.584], [4.936, 5.984, 15.771], [11.651, 0.763, 19.743], [1.069, 4.573, 13.813]]}, "run_times": ["melt and quench of 2 cells with the learned potential PET-MAD, 64 runs (167 atoms): 3,317 to 6,830 s each on 4 vCPUs (AMD EPYC).", "r²SCAN relaxation, 128 runs (167 atoms): 148 to 882 s each on 16 vCPUs (AMD EPYC, Intel Xeon).", "HSE06 single point, 4 runs (167 atoms): 535 to 853 s each on 16 vCPUs (AMD EPYC, Intel Xeon)."]}